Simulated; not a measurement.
{"formula": "TiTaCrIr", "space_group": "F-43m", "property": "orbital make-up of the electronic states", "method": {"name": "r²SCAN, with Löwdin's projections of the states", "program": "our DFT code", "known_error": "In our tests on 61 crystals, our DFT code and VASP agreed within 0.05 eV on a centre and 1 point on a share nine times in ten, but another choice of orbitals often changes a share by 10 to 60% of itself, and typically moves a centre by 0.1 eV, or by 0.3 for an early metal's d and 0.7 for a metal's p."}, "notes": ["Our DFT code projects the states on free atoms' orbitals, made orthogonal by Löwdin's method, and our own script averages over energy, so counts and shares are approximate.", "A shell's centre is the mean energy of the middle 80% of its filled states, over all its element's atoms, and its marks are the means around their 10% and 90% points. Its count includes its share of the bonds, so a formally empty shell has one too.", "Energies are from the Fermi level, and states are counted down to −12 eV, or −17 for Ti 3d, Ta 5d and Cr 3d. A shell may have gaps between its marks, so its centre is a mean and needn't be a level. Weight in a distant band can pull a mark far out, and the centre too.", "Densities of states are of both spins, and are converged to about 5%, except beside narrow peaks and in dips. Those at the Fermi level are averaged over about 0.1 eV, so beside a steep edge they take in its tail.", "The rest of the states lies in shells that aren't named, such as most elements' outer s, or in no orbital, as between the atoms. Most metals' empty p shells aren't projected on, so their neighbours' counts and shares take in part of that weight.", "These states are calculated without spin–orbit coupling, which would split Ir 5d and Ta 5d.", "The remaining notes are on the crystal's structure and ground state.", "r²SCAN puts the magnetic metals Cr, Fe and Co too low in energy beside many of their compounds, so one that has been made can seem unstable, most of all where that element is among its competing phases."], "values": {"filled_shells": {"Ti 3d": {"electrons_per_atom": 2.8, "centre_eV": -2.45, "lower_mark_eV": -5.1, "upper_mark_eV": -0.9}, "Ta 5d": {"electrons_per_atom": 3.9, "centre_eV": -3.13, "lower_mark_eV": -5.3, "upper_mark_eV": -1.1}, "Cr 3d": {"electrons_per_atom": 5.4, "centre_eV": -1.45, "lower_mark_eV": -4.0, "upper_mark_eV": -0.6}, "Ir 5d": {"electrons_per_atom": 7.8, "centre_eV": -4.31, "lower_mark_eV": -5.3, "upper_mark_eV": -2.4}}, "states_at_the_fermi_level_per_eV_per_atom": 0.22, "mean_states_per_eV_per_atom_in_ranges_from_the_fermi_level": {"−1.5 to 0 eV": 1.11, "−0.3 to 0 eV": 0.12, "0 to 0.3 eV": 0.27, "0 to 1.5 eV": 1.02}, "shares_at_the_fermi_level_percent": {"Cr 3d": 30, "Ti 3d": 18, "Ta 5d": 15, "Ir 5d": 6, "the rest": 31}, "states_at_the_fermi_level_per_eV_per_atom_of_its_element": {"Ti 3d": 0.16, "Ta 5d": 0.13, "Cr 3d": 0.27, "Ir 5d": 0.053}}, "structure": {"cell": {"a": 6.186}, "sites": [["Ti", "4a", 0, 0, 0], ["Ta", "4b", 0.5, 0.5, 0.5], ["Cr", "4c", 0.25, 0.25, 0.25], ["Ir", "4d", 0.75, 0.75, 0.75]], "relaxed_in": "r²SCAN", "starting_structure": "a calculated one from the Alexandria database"}, "ground_state": {"method": "r²SCAN", "program": "our DFT code", "energy_above_hull_meV_per_atom": 55, "magnetic_order": "none"}, "notes_on_the_results": {"notes": ["Within 1.5 eV of the Fermi level the density of states, per eV and atom and averaged over about 0.1 eV, is highest (1.94) at +1.20 eV. Within 1.5 eV of the Fermi level it is lowest (0.10) at −0.20 eV."]}, "run_times": {"this_property": ["Our DFT code, r²SCAN single point with density of states (4 atoms, 10×10×10 k-mesh, 18×18×18 k-mesh for the density of states): 22 s on 4 vCPUs (AMD EPYC)."]}}